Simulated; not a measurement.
{"formula": "GeV4S8", "space_group": "F-43m", "property": "surface energy and band edges", "of": {"face": "(2 1 0)", "termination": "S (out of VS), with S (out of 3 S) at 0.11 Å, V at 0.35 Å, 2 S (out of 3 S) at 1.19 Å, V (out of VS) at 1.31 Å and Ge at 1.76 Å beneath it as cut"}, "method": {"name": "r²SCAN on a slab", "program": "dft", "known_error": "Magnets with a gap are untested, and on ten faces of other crystals ionisation energies were on average 0.8 eV too low in r²SCAN and 0.4 eV off in HSE06, and up to 1.7 and 1.1 too low."}, "notes": ["Those differ slightly, which adds to the error of any difference between the runs, and can by itself fail a check.", "The slab was started in the crystal's magnetic order, and no other was tried at the face.", "The moments are sizes, for each element's outermost atoms, however deep those lie. Each is within a sphere whose radius is about 0.4 of its atom's shortest bond, so a change in that bond at the face changes the value by that alone.", "The cut isn't flat, but goes round some atoms.", "The cut breaks 11.2 V–S (2.55 to 2.56 Å) bonds per nm², for the two new faces together.", "The slab's atoms weren't shaken in DFT, so any distortion that orders the orbitals at the face may have been missed. In our tests with a U on six faces whose ions have a choice of orbitals, shaking lowered two surface energies, by 12 and 23%.", "The slab is bare and stoichiometric. A learned potential (PET-OMat) chose its cut and starting positions, from which r²SCAN relaxed it, with its middle held. A reconstruction may have been missed.", "The remaining notes are on the crystal's structure and ground state.", "r²SCAN can choose the wrong magnetic order, or give one to a crystal that really has none."], "caution": "The crystal's structure or ground state is in some doubt; see the notes after the results.", "structure": {"cell": {"a": 9.794}, "sites": [["Ge", "4a", 0, 0, 0], ["V", "16e", 0.3925, 0.3925, 0.3925], ["S", "16e", 0.134, 0.134, 0.134], ["S", "16e", 0.626, 0.626, 0.626]], "relaxed_in": "r²SCAN", "starting_structure": "a calculated one from the Materials Project", "slab": {"atoms": 130, "thickness_A": 21.9, "surface_cell": {"a": 9.75, "b": 12.05, "gamma": 66.1}}}, "values": {"surface_energy_J_per_m2": 0.5, "ionisation_energy_eV": 5.38, "electron_affinity_eV": 5.24, "gap_at_face_eV": 0.14, "tensile_surface_stress_averaged_over_directions_N_per_m": 0.7, "outer_atoms_move_out_from_slab_middle_A": {"S": -0.04}, "moment_within_spheres_of_topmost_atoms_μB": {"V": 0.72}, "their_moment_within_spheres_in_the_crystal_μB": {"V": 1.38}}, "ground_state": {"method": "r²SCAN", "program": "dft", "energy_above_hull_meV_per_atom": 4, "magnetic_order": "antiferromagnetic", "kind_of_order_is_decided_in_this_method": false}, "notes_on_the_results": {"notes": ["A calculation of the band edges in HSE06 failed.", "The remaining notes are on the crystal's structure and ground state.", "The magnetic order is undecided, since the states that were compared may fill their orbitals differently.", "In its magnetic order, a distortion strains the crystal by up to 0.9% and shifts atoms by up to 0.03 Å, which is averaged out in the structure that is given.", "Calculated moments can open a gap as narrow as this crystal's in one that is really a metal, as r²SCAN's do in TaSe₂, though a real gap may also be wider."]}, "run_times": {"this_property": ["The learned potential PET-OMat, first guess at the structure, which DFT may not use (26 atoms): 12 s on 4 vCPUs (AMD EPYC).", "The learned potential PET-OMat, screening and relaxations of candidate slabs, 4 runs: from 70 s (at most 96 atoms, 1 face) to 3.6 min (at most 200 atoms, 2 faces) on 16 vCPUs, summing to 8.2 min.", "r²SCAN relaxation in a fixed cell, 4 runs (spin-polarised, cell with vacuum): from 49 s (52 atoms, 16 k-points, 6 steps) to 4.3 min (78 atoms, 12 k-points, 5 steps) on 16 vCPUs (AMD EPYC), summing to 9.4 min.", "r²SCAN single point, 12 runs (spin-polarised): from 13 s (26 atoms, 75 k-points) to 4.8 min (130 atoms, 9 k-points, cell with vacuum) on 16 vCPUs (AMD EPYC), summing to 15 min.", "r²SCAN single point with band energies, 4 runs (spin-polarised): from 14 s (26 atoms, 75 k-points, bands at 1 k-point) to 8.6 min (130 atoms, 9 k-points, bands at 10 k-points, cell with vacuum) on 16 vCPUs (AMD EPYC), summing to 14 min.", "r²SCAN single point with band energies (26 atoms, 3×3×3 k-mesh, bands at 1 k-point, spin-polarised): 30 s on 4 vCPUs (AMD EPYC).", "HSE06 single point with band energies (26 atoms, 3×3×3 k-mesh, bands at 4 k-points, spin-polarised): 7.7 min on 16 vCPUs (AMD EPYC).", "HSE06 single point with band energies (26 atoms, 3×3×3 k-mesh, bands at 4 k-points, spin-polarised): 8.7 min on 32 vCPUs (AMD EPYC).", "PBEsol+U single point, 3 runs (26 atoms, 8 k-points, spin-polarised): 32 to 77 s each on 4 vCPUs (AMD EPYC), summing to 2.4 min.", "PBEsol+U search for the lowest filling of the orbitals (26 atoms, 8 k-points, spin-polarised, light settings): 8.3 min on 4 vCPUs (AMD EPYC).", "PBEsol+U single point (26 atoms, 8 k-points, spin-polarised): 25 s on 4 vCPUs (AMD EPYC).", "HSE06 single point, with its SCF unconverged (52 atoms, 9 k-points, spin-polarised, cell with vacuum): 11 min on 16 vCPUs (AMD EPYC).", "HSE06 single point (52 atoms, 9 k-points, spin-polarised, cell with vacuum): 5.8 h on 16 vCPUs (AMD EPYC).", "r²SCAN relaxation in a fixed cell, 2 runs (spin-polarised, cell with vacuum): 20 min (52 atoms, 12 k-points, 7 steps) and 3.4 h (130 atoms, 9 k-points, 5 steps) on 16 vCPUs (AMD EPYC).", "HSE06 single point, unfinished (52 atoms, 6 k-points, spin-polarised, cell with vacuum): 5.0 h on 16 vCPUs (AMD EPYC).", "HSE06 single point, out of memory (78 atoms, 4 k-points, spin-polarised, cell with vacuum): 14 s on 32 vCPUs (AMD EPYC).", "Together these used 257 vCPU-hours.", "These runs were for 3 cuts of its faces together."]}}